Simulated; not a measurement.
{"step": "SiCl* + H* → HCl* + Si*", "face": "HfSi(210)", "about": "Part of a network of reactions for the thermal atomic layer deposition of HfSi on itself. The slab was cut from the crystal at rev-vdW-DF2's lattice (a = 6.878, b = 3.778, c = 5.234 Å), and is 6.0 Å thick, with its lowest 42% of atoms held and Si outermost. In rev-vdW-DF2 it had the lowest surface energy of 39 endings of 9 low-index faces that aren't polar, each in its smallest cell, at chemical potentials midway between those of the film's equilibria with its two neighbouring solids. In rev-vdW-DF2's tests of this slab with Cl, CO and an adatom, a finer k-mesh than the energies' moved an energy of adsorption by up to 0.004 eV (0.2%), a wider cell (where the site was the same) by 0.009 eV (0.5%), and more held layers by 0.07 eV (4.1%), where the percentages are of those energies' mean size.", "method": "Plane-wave PAW DFT in our DFT code. rev-vdW-DF2 made the structures and vibrations, from starts that learned potentials proposed, and r²SCAN+rVV10, optB88-vdW and RPBE are single points on those structures. optB88-vdW is close kin to rev-vdW-DF2, so their agreement shows little, and RPBE has no dispersion, so it binds large fragments too weakly. A star marks what is adsorbed. Each fragment is alone in its cell on a clean face, where a film that grows is crowded and rough. Energies are electronic, with no zero-point energy unless they say so. The slab is Hf24Si24, with its lowest 20 atoms held, in a cell of 1.07 nm² by 22.5 Å, with a dipole correction. Its k-mesh is 2×2 shifted for structures and 3×3 for energies, which are extrapolated from a Gaussian smearing of 0.2 eV. Each energy had a search for lower electronic states. rev-vdW-DF2's also tested for a magnet, and the other methods have spin only where it found one. Reactants and products are each at their lowest found, and apart, from runs that aren't among those timed here.", "search": "The learned potential PET-MAD began 36 scans and 80 guesses with the bonds half made, and refined the lowest.", "known_errors": ["Against 9 binding energies of H, O and small molecules on Ru, Rh and Ir, derived from measurements, the mean absolute error was 0.33 eV (29% of the mean size) in rev-vdW-DF2, 0.49 (43%) in r²SCAN+rVV10, 0.33 (29%) in optB88-vdW and 0.29 (25%) in RPBE. In rev-vdW-DF2, all of them were too strong. RPBE's error is mostly that of NH₃ and two alkanes, which it binds too weakly or not at all. In rev-vdW-DF2, 7 differences between them of over 0.2 eV (0.61 on average) were 25% off, and 100% had the right sign. So rev-vdW-DF2 missed our pass mark (0.2 eV and 25%, with differences under 50% off and 85% right in sign). Trends between faces are barely tested. No measured case had a halogen, a precursor or a large ligand, or was on Mo or a compound.", "A random 162 steps were searched again on PET-MAD alone, about three times as hard and from another seed. In rev-vdW-DF2 its top was over 0.1 eV lower (about 14% of a typical barrier) in 24, and that much higher in 11. Only 10 of the lower ones were converged saddles that lead to the products, and those were at most 0.5 eV lower.", "As a test of the program alone, VASP made r²SCAN+rVV10 single points on the same structures for 1099 steps of smaller fragments without spin. Its barriers differed from our DFT code's by a mean 0.004 eV (0.6% of their mean size), and by at most 0.03."], "outcome": "Its barrier is unknown, which doesn't show that the step is slow. The search with the potential found no path from these reactants to these products.", "notes": ["HCl* has no energy, as it relaxed to Cl* + H*."], "run_times": ["a search for a fragment's poses with the learned potential PET-MAD (50 atoms): 115 s on 16 vCPUs (AMD EPYC).", "a search for a step's saddles with the learned potential PET-MAD (51 atoms): 1,381 s on 16 vCPUs (AMD EPYC)."]}